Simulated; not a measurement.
{"formula": "Sr2NdSbO6", "space_group": "P2_1/c", "property": "surface energy and band edges", "of": {"face": "(0 1 0)", "termination": "O, with O at 0.23 Å and SrO at 1.15 Å beneath it as cut"}, "method": {"name": "r²SCAN on a slab, with HSE06 for the band edges that are marked so", "program": "our DFT code", "known_error": "In our tests on ten faces, ionisation energies were on average 0.4 eV off in HSE06 and 0.8 in r²SCAN, and up to 1.1 and 1.7 too low (MgO), and seven faces' affinities 0.3 and 0.4 eV off on average, and up to 0.9 and 1.2; the surface energy is untested."}, "notes": ["The band edges are the crystal's own, and leave out the face's states in the gap.", "The cut breaks 12.2 Sr–O (2.64 to 2.82 Å), 4.1 Nd–O (2.33 Å) and 4.1 Sb–O (2.00 Å) bonds per nm², for the two new faces together.", "The band edges leave out the 4f levels of Nd, which may really lie in the gap and set the ionisation energy or the affinity.", "The slab is bare and stoichiometric. A learned potential (PET-OMat) chose its cut and starting positions, from which r²SCAN relaxed it, with its middle held. A reconstruction may have been missed.", "The values leave out spin–orbit coupling.", "The remaining notes are on the crystal's structure and ground state.", "Nd is calculated as trivalent, with its 4f electrons held in the core, so their moment and levels are left out. Its PAW file is pslibrary's, regenerated with an added f projector that was set by agreement with VASP.", "The gap in r²SCAN is usually too narrow, but the 4f levels that are left out, above all Pr's and Tb's, can really lie inside a wide gap, and make the real one narrower still.", "The ground state's values with spin–orbit coupling are our DFT code's without it, plus the changes that VASP finds in r²SCAN, since our DFT code can't add it with our PAW files that hold 4f electrons in the core."], "caution": "The crystal's structure or ground state is in some doubt; see the notes after the results.", "structure": {"cell": {"a": 5.883, "b": 6, "c": 10.21, "beta": 124.8}, "sites": [["Sr", "4e", 0.2612, 0.0418, 0.75], ["Nd", "2a", 0, 0, 0], ["Sb", "2d", 0.5, 0, 0.5], ["O", "4e", 0.1817, 0.0314, 0.2716], ["O", "4e", 0.2735, 0.6894, 0.045], ["O", "4e", 0.3669, 0.2281, 0.0513]], "relaxed_in": "r²SCAN", "starting_structure": "a calculated one from the Open Quantum Materials Database", "slab": {"atoms": 60, "thickness_A": 18.0, "surface_cell": {"a": 5.88, "b": 8.38, "gamma": 90.4}}}, "values": {"surface_energy_J_per_m2": 1.22, "ionisation_energy_eV": 6.23, "electron_affinity_eV": 1.72, "ionisation_energy_hse06_eV": 6.98, "electron_affinity_hse06_eV": 1.43, "gap_at_face_eV": 2.98, "filled_surface_states_above_valence_top_eV": 0.56, "empty_surface_states_below_conduction_bottom_eV": 0.98, "tensile_surface_stress_averaged_over_directions_N_per_m": 0.6, "outer_atoms_move_out_from_slab_middle_A": {"O": -0.41}}, "ground_state": {"method": "r²SCAN", "program": "our DFT code", "energy_above_hull_meV_per_atom": 0, "magnetic_order_without_4f_moments": "none"}, "notes_on_the_results": {"notes": ["The remaining notes are on the crystal's structure and ground state.", "Learned potentials relaxed some other structures of this formula and put them higher, and DFT didn't calculate them, so one may still be lower."]}, "run_times": {"this_property": ["The learned potential PET-OMat, first guess at the structure, which DFT may not use (20 atoms): 13 s on 4 vCPUs (AMD EPYC).", "The learned potential PET-OMat, screening and relaxations of candidate slabs, 3 runs (at most 128 atoms): from 1.9 min (1 face) to 10 min (14 faces) on 16 vCPUs, summing to 14 min.", "Our DFT code, r²SCAN single point, 7 runs (cell with vacuum): from 22 s (40 atoms, 12 k-points) to 47 s (60 atoms, 16 k-points) on 16 vCPUs (AMD EPYC), summing to 3.9 min.", "Our DFT code, r²SCAN single point, 6 runs: from 17 s (20 atoms, 48 k-points) to 48 s (40 atoms, 6 k-points, cell with vacuum) on 4 vCPUs (AMD EPYC), summing to 3.0 min.", "Our DFT code, r²SCAN relaxation in a fixed cell, 6 runs (cell with vacuum): from 24 s (40 atoms, 6 k-points, 6 steps) to 44 s (60 atoms, 9 k-points, 6 steps) on 16 vCPUs (AMD EPYC), summing to 3.4 min.", "Our DFT code, r²SCAN single point with band energies, 3 runs (60 atoms, cell with vacuum): from 70 s (12 k-points, bands at 16 k-points) to 89 s (16 k-points, bands at 29 k-points) on 16 vCPUs (AMD EPYC), summing to 4.0 min.", "Our DFT code, r²SCAN single point with band energies, 2 runs (20 atoms, 24 k-points, bands at 1 k-point): 14 s each on 4 vCPUs (AMD EPYC).", "Our DFT code, HSE06 single point with band energies (20 atoms, 24 k-points, bands at 3 k-points): 93 s on 16 vCPUs (AMD EPYC).", "Our DFT code, HSE06 single point, 3 runs (40 atoms, cell with vacuum): from 7.9 min (6 k-points) to 12 min (4 k-points) on 16 vCPUs (AMD EPYC), summing to 30 min.", "Together these used 16 vCPU-hours.", "These runs were for 3 cuts of its faces together."]}}